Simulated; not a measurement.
{"formula": "CuIn3Sb2Te2", "space_group": "P-4m2", "property": "Pockels effect", "method": {"name": "r²SCAN perturbation theory for χ⁽²⁾, the Raman tensors and the Born charges, and r²SCAN+rVV10 finite displacements for the vibrations at Γ, in a clamped cell at 0 K and at low optical frequency", "program": "The DFT code, with our own scripts for combining those by Veithen, Gonze and Ghosez's formula", "known_error": "The error of these figures isn't known, since our tests against measurement counted no such run."}, "notes": ["Copper's filled 3d levels lie too high in r²SCAN, which often makes the gap far too narrow, so the electrons' response may be several times too large.", "The remaining notes are on the crystal's structure and ground state.", "r²SCAN+rVV10 puts Cu's and Ag's filled d levels too high, so such a compound's gap is typically 0.6 to 1.1 eV too narrow, and can close.", "With spin–orbit coupling a gap in r²SCAN+rVV10 is usually too narrow, so it needn't be nearer the real one than the gap without."], "caution": "Some of these results are doubtful; see the notes after them.", "structure": {"cell": {"a": 4.518, "c": 12.637}, "sites": [["Cu", "1a", 0, 0, 0], ["In", "1d", 0, 0, 0.5], ["In", "2f", 0.5, 0.5, 0.2373], ["Sb", "2g", 0, 0.5, 0.3683], ["Te", "2g", 0, 0.5, 0.8983]], "relaxed_in": "r²SCAN+rVV10", "starting_structure": "a calculated one, made by putting other elements into a structure from the Materials Project or the Crystallography Open Database and relaxing it with the learned potential PET-OMat"}, "values": {"largest_r_pm_per_V": null, "largest_n3r_pm_per_V": null, "largest_n3r_over_the_permittivity_along_the_field_pm_per_V": null}, "ground_state": {"method": "r²SCAN+rVV10", "program": "dft", "energy_above_hull_meV_per_atom": 13, "magnetic_order": "none"}, "notes_on_the_results": {"notes": ["This run failed a check, so its figures are only in these notes, as calculated, and aren't given as values. In r²SCAN+rVV10 the gap is only 0.13 eV, under our limit of 0.3 eV, below which a response of third order may be far off. In r²SCAN+rVV10 the least direct gap is only 0.13 eV, under our limit of 0.7 eV, below which a response of third order depends strongly on the gap, and may not be converged. In r²SCAN+rVV10 the least direct gap is only 0.13 eV, under our limit of 0.3 eV, below which the response to a field may not be converged.", "The electrons' response keeps r²SCAN's own gap, which is about 0.2 eV on its k-mesh, though a mesh can miss the band edges. The cell is clamped, as above its acoustic resonances, so the part that a piezoelectric strain adds is left out.", "r in pm/V, with its electrons' and its ions' parts in brackets, and x, y and z along a, b and c: r₁₃ = −18.6 (−21.1, +2.52), r₅₁ = −18.1 (−20.7, +2.60), and symmetry gives the rest.", "The largest coefficient for any polarisation of the light and direction of the field is 21.1 pm/V, for light polarised at θ = 56° from z and φ = 0° from x, and a field at θ = 53° from z and φ = 0° from x. The clamped permittivity along that field is 17.1.", "Of that coefficient, taken as positive, the electrons give +24.1 pm/V and the ions −2.97. The ions' largest parts come from the vibrations at 180 cm⁻¹ (−0.91 pm/V, with its kinetic energy 51% on Sb and 49% on In), 154 cm⁻¹ (−0.53 pm/V, with 45% on Te, 28% on In and 26% on Cu) and 185 cm⁻¹ (−0.53 pm/V, with 52% on In and 47% on Sb).", "The electrons' refractive index n at low frequency is 3.841 for light polarised across c and 3.881 along it. A field E changes the refractive index n by −n³rE/2.", "The product n³r reaches 1208 pm/V, for about the same light and field as r.", "The ratio of n³r to the clamped permittivity along the field reaches 70.5 pm/V, for about the same light and field as r.", "Spin–orbit coupling, which this response leaves out, closes the crystal's calculated gap, and if it closes the real one these values don't hold."]}, "run_times": {"this_property": ["r²SCAN DFPT Raman tensors and χ⁽²⁾ with their ground state (8 atoms, 50 k-points, 1,536-point k-mesh for the density and further k-points of its own for the field's response): 24 min on 16 vCPUs (AMD EPYC).", "r²SCAN+rVV10 finite-difference Γ-point phonons with their ground state (8 atoms, 144 k-points): 78 s on 16 vCPUs (AMD EPYC).", "r²SCAN DFPT permittivity and Born charges with their ground state (8 atoms, 144 k-points, 1,125-point k-mesh for the density and further k-points of its own for the field's response): 95 s on 16 vCPUs (AMD EPYC).", "Together these used 7.0 vCPU-hours."]}}